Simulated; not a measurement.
{"material": "amorphous SiO₂/largely crystalline HfO₂ with an oxide layer of 50% Ba and 50% Sc", "family": "dipole layers between amorphous silica and largely crystalline hafnia", "design": {"dopant": "Sc", "codopant": "Ba", "share": 50}, "added_cations_1e14_per_cm2": {"Ba": 3.63, "Sc": 3.63}, "method": "Learned potentials made this structure. NEP89 quenched the two films, and PET-MAD relaxed them, and then, with every mass set to 25 u, melted the middle of the stack at 5000 K, held it at 3200 K for 4.5 ps, cooled it to 1400 K in 9 ps and then to 100 K, and relaxed it. r²SCAN at 500 eV (PAW, Γ point, dipole correction) then relaxed it for up to 12 steps, towards 0.12 eV/Å. Atoms tagged 0 stayed where the potentials put them, and those tagged 2 moved as one body. The undoped stacks' and crystalline oxides' values were calculated beforehand in the DFT code, with the same PAW files. A threshold shift is the vacuum step of a blank, which is the same stack with a layer of HfO₂, less this stack's.", "check_against_measurements": "This method missed its check: for six elements, differences between mean shifts were 0.32 V off, where 0.25 was allowed and predicting no change gives 0.44. That supports a large change's direction, and not its size. The other quantities are unchecked. No measured shift was compared for Ba. Measured with Sc alone, in other stacks: −0.05 V for a whole film of its oxide, with fixed charge taken out (Adachi et al., ECS Transactions 11(4), 157, 2007).", "limits": "There is no silicon channel, gate metal or fixed charge, and the layer was put at the interface by hand. The potentials have no explicit long-range electrostatics. PET-MAD's energies favour large dipoles more than r²SCAN's do, so it probably exaggerates differences between layers. The slab's free faces can set its gap. The melt's height is fixed by an assumed volume for each oxide, which the added thickness mostly repeats.", "note": "This is one small glass. Its step scatters from glass to glass by 0.6 to 1.2 V, depending on the layer, so only the mean of many is a prediction. A state's shares are as the DFT code divides it among the atoms, and another division would give other shares.", "zero_of_the_shifts": "The blank only adds HfO₂ to HfO₂, which should shift nothing, yet its vacuum step lies 0.26 ± 0.05 V from that of the stack with no layer, for an unknown cause. So the zero of these shifts is unsure by about that much, and those from the blank were mostly more negative than the measured ones.", "threshold_shift_of_all_cells_V": {"mean": -0.88, "standard_error": 0.081, "cells": 128, "mean_from_the_stack_with_no_layer": -0.615}, "r2SCAN": {"vacuum_step_hafnia_less_silica_eV": -0.735, "slab_gap_eV": 3.812, "highest_filled_state_shares": {"Si": 0.0, "O": 0.94, "Hf": 0.04, "Sc": 0.0, "Ba": 0.02}, "lowest_empty_state_shares": {"Si": 0.01, "O": 0.41, "Hf": 0.25, "Sc": 0.18, "Ba": 0.15}, "threshold_shift_V": -0.658, "largest_force_left_eV_per_angstrom": 0.12, "dopants": {"Ba": {"effective_coordination_number": 5.93, "oxygen_bond_angstrom": 2.765, "share_of_its_oxygens_on_Si": 0.12, "share_of_its_oxygens_on_Hf": 0.88}, "Sc": {"effective_coordination_number": 4.99, "oxygen_bond_angstrom": 2.073, "share_of_its_oxygens_on_Si": 0.32, "share_of_its_oxygens_on_Hf": 0.68}}, "Si_O_Si_bridges": 45, "oxygens_on_one_Si": 6, "O_O_bonds": 0}, "structure_from_the_learned_potentials": {"cell_angstrom": [10.5, 10.5, 29.0], "elements": "Si O O O O O O O O O Si Si O Si O O O O O Si O O Si Si Si O O Si O O O O O Si Si Si Si O O O Si O Si O O Si O Si O O O O O O O Si Si O O Si O Si Si O O Si O O O O O Si Hf Hf O Hf Hf O O O Hf O Hf O O O O O O O O O O O Hf Hf O O O O O O O O O O O Hf O O O Hf O Hf Hf O Hf O O Hf O Hf Hf O O Hf O O Hf O O Hf Hf O Hf O O O Hf O Hf O O Hf O Sc Ba O O O Sc Ba Ba Ba O O Sc Sc O O O O", "tags": "010010000000111110100001100110100011110101010110101010110010011000011110111212122212222222211122112221121221121212111212122211122111212111121221111111111111111111", "positions_angstrom": [[1.001, 0.464, 6.236], [0.699, 9.275, 10.18], [0.733, 9.462, 5.61], [10.414, 1.648, 5.895], [0.668, 9.862, 12.996], [9.079, 9.995, 8.574], [3.467, 5.588, 7.448], [7.79, 6.24, 5.248], [2.524, 7.428, 5.623], [0.857, 7.606, 7.561], [3.625, 1.691, 6.7], [9.263, 5.832, 5.831], [1.94, 5.764, 11.377], [4.227, 9.402, 11.758], [5.194, 2.39, 12.963], [7.756, 3.747, 12.255], [7.234, 6.446, 11.665], [1.061, 4.887, 7.798], [0.372, 7.591, 12.123], [0.24, 6.236, 8.191], [2.949, 3.075, 7.187], [9.174, 3.035, 7.928], [0.988, 7.881, 5.959], [7.195, 4.879, 11.216], [2.339, 4.274, 10.975], [4.939, 6.402, 5.3], [7.831, 2.153, 5.87], [0.634, 1.986, 11.477], [10.481, 6.346, 9.772], [4.55, 7.909, 7.38], [4.915, 2.011, 10.225], [6.599, 3.22, 7.928], [0.977, 0.293, 7.842], [2.572, 4.368, 8.061], [8.303, 2.286, 11.72], [0.088, 10.408, 9.157], [0.351, 6.164, 11.333], [7.443, 8.905, 10.416], [10.41, 6.859, 5.238], [5.404, 8.288, 12.047], [3.802, 6.824, 6.415], [8.066, 2.298, 10.109], [9.294, 2.764, 6.304], [7.87, 4.783, 9.733], [5.089, 1.95, 6.032], [6.478, 7.705, 10.958], [3.071, 4.194, 9.554], [7.906, 3.385, 8.905], [1.863, 1.525, 12.392], [3.947, 0.714, 7.933], [4.426, 10.356, 13.09], [9.305, 6.053, 7.455], [0.16, 1.168, 10.161], [6.349, 5.993, 7.41], [5.648, 4.388, 11.097], [4.849, 3.045, 11.5], [7.565, 9.588, 8.904], [6.233, 4.165, 5.473], [2.746, 8.784, 11.788], [6.339, 5.727, 5.803], [6.504, 0.295, 8.678], [4.977, 0.681, 9.237], [1.123, 8.98, 11.732], [2.498, 0.951, 5.788], [7.126, 8.416, 7.885], [6.422, 2.822, 6.341], [9.533, 4.225, 5.579], [9.902, 5.354, 12.309], [5.642, 7.147, 9.692], [0.981, 3.443, 10.851], [4.506, 10.021, 10.288], [5.906, 7.376, 8.115], [0.036, 0.491, 18.352], [8.451, 2.779, 19.537], [6.912, 9.411, 19.961], [8.735, 7.045, 23.333], [5.237, 0.054, 19.402], [1.732, 8.299, 21.749], [1.747, 9.901, 17.992], [1.735, 0.325, 21.943], [3.484, 9.712, 22.232], [5.234, 8.3, 21.751], [1.576, 3.322, 19.44], [10.487, 5.895, 23.756], [3.484, 3.088, 23.704], [8.734, 5.573, 21.947], [10.484, 8.335, 23.705], [5.233, 3.049, 21.747], [6.98, 3.087, 23.703], [6.984, 8.338, 23.708], [3.486, 0.648, 23.757], [9.215, 9.264, 17.82], [3.821, 2.195, 15.638], [7.136, 8.829, 16.148], [3.484, 4.46, 22.232], [10.484, 9.71, 22.235], [5.371, 4.369, 18.0], [1.317, 4.65, 17.933], [10.485, 3.087, 23.701], [6.983, 0.648, 23.762], [1.735, 3.05, 21.747], [4.757, 10.187, 17.519], [8.87, 4.011, 18.09], [3.485, 5.898, 23.759], [0.032, 7.292, 19.744], [8.733, 8.3, 21.751], [5.236, 0.324, 21.943], [0.727, 9.473, 14.944], [3.872, 6.079, 16.019], [5.233, 5.574, 21.944], [3.581, 9.495, 20.103], [6.984, 9.71, 22.237], [1.87, 7.945, 15.426], [1.736, 7.045, 23.331], [5.189, 3.267, 19.547], [6.981, 4.199, 20.173], [8.14, 0.054, 16.456], [8.733, 0.323, 21.948], [1.447, 1.976, 17.714], [5.235, 1.795, 23.331], [6.521, 1.68, 19.501], [8.734, 1.796, 23.332], [5.234, 7.045, 23.333], [6.983, 5.899, 23.757], [3.891, 1.7, 18.975], [3.129, 0.964, 17.095], [0.046, 4.396, 20.188], [10.485, 0.648, 23.758], [1.735, 1.797, 23.33], [2.65, 7.179, 18.388], [10.098, 0.377, 15.975], [8.592, 7.367, 16.485], [6.983, 4.461, 22.232], [10.415, 1.948, 19.722], [10.485, 4.461, 22.231], [7.172, 1.256, 15.228], [8.083, 6.891, 18.501], [7.526, 0.971, 12.196], [8.813, 8.403, 19.613], [1.737, 5.575, 21.94], [1.768, 8.486, 19.512], [3.48, 8.339, 23.702], [8.733, 3.049, 21.748], [1.949, 6.199, 16.55], [10.413, 6.731, 17.053], [9.999, 5.624, 18.687], [10.088, 3.301, 15.957], [8.603, 1.301, 17.977], [3.396, 3.619, 11.983], [8.402, 5.819, 15.256], [10.039, 6.284, 14.099], [5.158, 6.664, 19.231], [4.46, 8.414, 15.42], [5.539, 4.209, 15.588], [9.63, 8.224, 14.908], [3.403, 4.22, 20.096], [6.268, 0.841, 13.565], [3.184, 1.43, 13.855], [10.471, 9.767, 20.049], [2.468, 0.118, 15.256], [0.933, 5.239, 15.007], [9.788, 2.171, 12.356]]}, "structure_after_r2SCAN": {"cell_angstrom": [10.5, 10.5, 29.0], "elements": "Si O O O O O O O O O Si Si O Si O O O O O Si O O Si Si Si O O Si O O O O O Si Si Si Si O O O Si O Si O O Si O Si O O O O O O O Si Si O O Si O Si Si O O Si O O O O O Si Hf Hf O Hf Hf O O O Hf O Hf O O O O O O O O O O O Hf Hf O O O O O O O O O O O Hf O O O Hf O Hf Hf O Hf O O Hf O Hf Hf O O Hf O O Hf O O Hf Hf O Hf O O O Hf O Hf O O Hf O Sc Ba O O O Sc Ba Ba Ba O O Sc Sc O O O O", "tags": "010010000000111110100001100110100011110101010110101010110010011000011110111212122212222222211122112221121221121212111212122211122111212111121221111111111111111111", "positions_angstrom": [[1.001, 0.464, 6.236], [0.718, 9.304, 10.101], [0.733, 9.462, 5.61], [10.414, 1.648, 5.895], [0.498, 9.982, 12.793], [9.079, 9.995, 8.574], [3.467, 5.588, 7.448], [7.79, 6.24, 5.248], [2.524, 7.428, 5.623], [0.857, 7.606, 7.561], [3.625, 1.691, 6.7], [9.263, 5.832, 5.831], [1.864, 5.744, 11.439], [4.147, 9.384, 11.652], [5.156, 2.276, 12.814], [7.716, 3.704, 12.28], [7.171, 6.443, 11.663], [1.061, 4.887, 7.798], [0.304, 7.626, 12.057], [0.24, 6.236, 8.191], [2.949, 3.075, 7.187], [9.174, 3.035, 7.928], [0.988, 7.881, 5.959], [7.216, 4.875, 11.234], [2.288, 4.283, 10.973], [4.939, 6.402, 5.3], [7.831, 2.153, 5.87], [0.562, 2.002, 11.327], [10.491, 6.372, 9.753], [4.55, 7.909, 7.38], [4.881, 2.022, 10.136], [6.599, 3.22, 7.928], [0.977, 0.293, 7.842], [2.572, 4.368, 8.061], [8.247, 2.244, 11.712], [0.063, 10.417, 9.121], [0.282, 6.166, 11.32], [7.414, 8.895, 10.408], [10.41, 6.859, 5.238], [5.318, 8.279, 11.986], [3.802, 6.824, 6.415], [7.992, 2.29, 10.105], [9.294, 2.764, 6.304], [7.891, 4.775, 9.746], [5.089, 1.95, 6.032], [6.44, 7.697, 10.947], [3.054, 4.234, 9.564], [7.906, 3.385, 8.905], [1.867, 1.459, 12.037], [3.947, 0.714, 7.933], [4.321, 10.379, 12.928], [9.305, 6.053, 7.455], [0.004, 1.22, 10.043], [6.349, 5.993, 7.41], [5.655, 4.378, 11.083], [4.836, 3.032, 11.42], [7.565, 9.588, 8.904], [6.233, 4.165, 5.473], [2.675, 8.751, 11.751], [6.339, 5.727, 5.803], [6.504, 0.295, 8.678], [4.975, 0.67, 9.208], [1.059, 9.013, 11.663], [2.498, 0.951, 5.788], [7.126, 8.416, 7.885], [6.422, 2.822, 6.341], [9.533, 4.225, 5.579], [9.704, 5.441, 12.21], [5.622, 7.131, 9.675], [0.912, 3.487, 10.768], [4.456, 9.985, 10.194], [5.906, 7.376, 8.115], [-0.402, 0.774, 17.87], [7.965, 3.054, 18.995], [6.411, 9.601, 19.404], [8.173, 7.251, 22.74], [4.749, 0.248, 18.929], [1.17, 8.505, 21.156], [1.161, 10.01, 17.303], [1.173, 0.53, 21.351], [2.922, 9.917, 21.64], [4.672, 8.505, 21.158], [1.023, 3.578, 18.918], [9.925, 6.101, 23.164], [2.922, 3.294, 23.111], [8.172, 5.778, 21.354], [9.922, 8.541, 23.113], [4.671, 3.255, 21.155], [6.418, 3.293, 23.11], [6.422, 8.544, 23.116], [2.924, 0.854, 23.164], [8.666, 9.463, 17.198], [3.503, 2.396, 15.307], [6.681, 9.499, 15.112], [2.922, 4.666, 21.64], [9.922, 9.916, 21.642], [4.873, 4.505, 17.43], [0.768, 4.886, 17.408], [9.923, 3.293, 23.109], [6.421, 0.854, 23.169], [1.173, 3.256, 21.155], [4.326, 10.332, 17.043], [8.317, 4.17, 17.414], [2.923, 6.103, 23.167], [-0.53, 7.479, 19.022], [8.171, 8.505, 21.158], [4.674, 0.53, 21.35], [0.42, 9.714, 14.76], [3.514, 6.213, 15.603], [4.671, 5.78, 21.351], [2.986, 9.721, 19.519], [6.422, 9.916, 21.644], [1.379, 8.011, 14.98], [1.174, 7.25, 22.738], [4.675, 3.442, 18.987], [6.45, 4.451, 19.582], [7.792, 0.452, 16.002], [8.171, 0.529, 21.355], [1.059, 2.183, 17.293], [4.673, 2.001, 22.738], [6.032, 1.886, 18.995], [8.172, 2.002, 22.74], [4.672, 7.251, 22.74], [6.421, 6.104, 23.164], [3.438, 1.846, 18.507], [2.731, 1.158, 16.651], [-0.624, 4.614, 19.567], [9.923, 0.854, 23.165], [1.173, 2.003, 22.738], [2.167, 7.347, 17.878], [9.741, 0.771, 15.592], [8.012, 7.756, 15.822], [6.421, 4.667, 21.64], [9.949, 2.187, 19.245], [9.923, 4.667, 21.639], [6.977, 1.843, 14.891], [7.47, 7.189, 17.805], [7.546, 0.894, 12.183], [8.277, 8.611, 19.006], [1.175, 5.781, 21.348], [1.235, 8.664, 18.926], [2.918, 8.544, 23.11], [8.171, 3.255, 21.156], [1.614, 6.27, 16.074], [9.786, 6.829, 16.242], [9.416, 5.805, 17.959], [9.531, 3.515, 15.157], [8.136, 1.457, 17.659], [3.37, 3.603, 11.958], [7.807, 6.24, 14.626], [9.847, 6.65, 13.924], [4.677, 6.8, 18.632], [3.991, 8.563, 14.999], [5.369, 4.342, 15.084], [9.23, 8.633, 14.45], [2.871, 4.428, 19.509], [6.225, 0.645, 13.503], [3.149, 1.562, 13.515], [9.943, 9.95, 19.461], [2.239, 0.244, 14.837], [0.684, 5.317, 14.554], [9.772, 2.203, 12.297]]}, "run_times": ["melt and quench of 2 cells with the learned potential PET-MAD, 64 runs (162 atoms): 1,989 to 7,762 s each on 4 vCPUs (AMD EPYC, Intel Xeon).", "r²SCAN relaxation, 128 runs (162 atoms): 109 to 644 s each on 16 vCPUs (AMD EPYC, Intel Xeon).", "HSE06 single point, 4 runs (162 atoms): 524 to 730 s each on 16 vCPUs (AMD EPYC)."]}